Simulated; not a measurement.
{"series": "abstraction by a radical, as the reaction changes (crystal: 4H-SiC; face: (000-1); cover of the other sites: H; other atom's group: H; at a surface C atom)", "what_changes": "the reaction", "about": "These values are gathered from the members' own records, and the series may have further members that aren't given here. A pair of members is compared in the methods that have both. The methods disagree on it if two put it in opposite orders, each by more than any stated margin, and it's otherwise too close to tell if one is within that margin. Signs are counted likewise. A percentage is null where the mean size is within the margin. Agreement between methods doesn't show that they're right.", "quantities": [{"quantity": "the barrier from the lowest earlier minimum on the surface to the saddle, in eV", "methods_and_checks": ["Plane-wave PAW DFT on slabs in the DFT code, with no zero-point terms. A learned potential proposed the structures, r²SCAN+rVV10 converged them, and any other method is a single point on those. This sort of step missed our check against measurements. Against 3 measured activation energies for an H atom to take hydrogen from silicon or diamond, with zero-point terms added and the lowest of our mechanisms for each, r²SCAN+rVV10 was off by 0.15 eV on average (131% of their mean size), and too low in each. Most of that error is diamond's, as silicon has almost no barrier. RPBE has no dispersion term, so can put a state that dispersion binds, as it does a large adsorbed molecule, far too high. The methods' agreement is therefore also counted without it. A value “on a cluster” is a hybrid's on the slab, corrected to the named method on a cluster that is cut from it, and so isn't independent of that hybrid's."], "members": [{"member": "H(g) + CH₃* → CH₂* + H₂(g)", "r²SCAN+rVV10": 0.11, "CCSD(T) on a cluster": 0.36, "HSE06-D3(BJ)": 0.21, "rev-vdW-DF2": 0.03, "RPBE": 0.07, "ωB97M-V": 0.31}, {"member": "H(g) + Cl* → HCl(g)", "r²SCAN+rVV10": 0.02, "CCSD(T) on a cluster": 0.18, "HSE06-D3(BJ)": 0.12, "rev-vdW-DF2": 0.01, "RPBE": 0.08}]}, {"quantity": "the largest rise on the whole way from the reactants to the products, any desorption included, in eV", "methods_and_checks": ["Plane-wave PAW DFT on slabs in the DFT code, with no zero-point terms. A learned potential proposed the structures, r²SCAN+rVV10 converged them, and any other method is a single point on those. This sort of step missed our check against measurements. Against 3 measured activation energies for an H atom to take hydrogen from silicon or diamond, with zero-point terms added and the lowest of our mechanisms for each, r²SCAN+rVV10 was off by 0.15 eV on average (131% of their mean size), and too low in each. Most of that error is diamond's, as silicon has almost no barrier. RPBE has no dispersion term, so can put a state that dispersion binds, as it does a large adsorbed molecule, far too high. The methods' agreement is therefore also counted without it. A value “on a cluster” is a hybrid's on the slab, corrected to the named method on a cluster that is cut from it, and so isn't independent of that hybrid's."], "members": [{"member": "H(g) + CH₃* → CH₂* + H₂(g)", "r²SCAN+rVV10": 0.11, "CCSD(T) on a cluster": 0.37, "HSE06-D3(BJ)": 0.21, "rev-vdW-DF2": 0.06, "RPBE": 0.15, "ωB97M-V": 0.34}, {"member": "H(g) + Cl* → HCl(g)", "r²SCAN+rVV10": 0.18, "HSE06-D3(BJ)": 0.21, "RPBE": 0.12, "ωB97M-V": 0.24}]}, {"quantity": "the saddle's energy from the gas, in eV", "methods_and_checks": ["Plane-wave PAW DFT on slabs in the DFT code, with no zero-point terms. A learned potential proposed the structures, r²SCAN+rVV10 converged them, and any other method is a single point on those. This sort of step missed our check against measurements. Against 3 measured activation energies for an H atom to take hydrogen from silicon or diamond, with zero-point terms added and the lowest of our mechanisms for each, r²SCAN+rVV10 was off by 0.15 eV on average (131% of their mean size), and too low in each. Most of that error is diamond's, as silicon has almost no barrier. RPBE has no dispersion term, so can put a state that dispersion binds, as it does a large adsorbed molecule, far too high. The methods' agreement is therefore also counted without it. A value “on a cluster” is a hybrid's on the slab, corrected to the named method on a cluster that is cut from it, and so isn't independent of that hybrid's."], "members": [{"member": "H(g) + CH₃* → CH₂* + H₂(g)", "r²SCAN+rVV10": 0.02, "CCSD(T) on a cluster": 0.37, "HSE06-D3(BJ)": 0.17, "rev-vdW-DF2": -0.07, "RPBE": 0.15, "ωB97M-V": 0.34}, {"member": "H(g) + Cl* → HCl(g)", "r²SCAN+rVV10": -0.02, "CCSD(T) on a cluster": 0.18, "HSE06-D3(BJ)": 0.11, "rev-vdW-DF2": -0.04, "RPBE": 0.12, "ωB97M-V": 0.24}], "agreement": {"margin": 0.03, "all methods but CCSD(T) on a cluster and RPBE": {"on_each_member's_sign": {"agree": 0, "disagree": 2}, "on_each_pair's_order": {"agree": 0, "disagree": 0, "too_close_to_tell": 1}}, "all methods": {"on_each_member's_sign": {"agree": 0, "disagree": 2}, "on_each_pair's_order": {"agree": 0, "disagree": 0, "too_close_to_tell": 1}}, "HSE06-D3(BJ) against r²SCAN+rVV10": {"on_each_member's_sign": {"agree": 0, "disagree": 0, "too_close_to_tell": 2}, "on_each_pair's_order": {"agree": 1, "disagree": 0}, "mean_difference": 0.14, "mean_absolute_difference_as_percent_of_the_mean_size": null, "mean_absolute_difference_in_changes_between_members_as_percent_of_their_mean_size": 50.0}, "rev-vdW-DF2 against r²SCAN+rVV10": {"on_each_member's_sign": {"agree": 0, "disagree": 0, "too_close_to_tell": 2}, "on_each_pair's_order": {"agree": 0, "disagree": 0, "too_close_to_tell": 1}, "mean_difference": -0.055, "mean_absolute_difference_as_percent_of_the_mean_size": null, "mean_absolute_difference_in_changes_between_members_as_percent_of_their_mean_size": 175.0}, "ωB97M-V against r²SCAN+rVV10": {"on_each_member's_sign": {"agree": 0, "disagree": 0, "too_close_to_tell": 2}, "on_each_pair's_order": {"agree": 1, "disagree": 0}, "mean_difference": 0.29, "mean_absolute_difference_as_percent_of_the_mean_size": null, "mean_absolute_difference_in_changes_between_members_as_percent_of_their_mean_size": 150.0}, "CCSD(T) on a cluster against r²SCAN+rVV10": {"on_each_member's_sign": {"agree": 0, "disagree": 0, "too_close_to_tell": 2}, "on_each_pair's_order": {"agree": 1, "disagree": 0}, "mean_difference": 0.275, "mean_absolute_difference_as_percent_of_the_mean_size": null, "mean_absolute_difference_in_changes_between_members_as_percent_of_their_mean_size": 375.0}, "RPBE against r²SCAN+rVV10": {"on_each_member's_sign": {"agree": 0, "disagree": 0, "too_close_to_tell": 2}, "on_each_pair's_order": {"agree": 0, "disagree": 0, "too_close_to_tell": 1}, "mean_difference": 0.135, "mean_absolute_difference_as_percent_of_the_mean_size": null, "mean_absolute_difference_in_changes_between_members_as_percent_of_their_mean_size": 25.0}}}, {"quantity": "the adsorption energy, in eV", "methods_and_checks": ["Plane-wave PAW DFT on slabs in the DFT code, with no zero-point terms. A learned potential proposed the structures, r²SCAN+rVV10 converged them, and any other method is a single point on those. This sort of step missed our check against measurements. Against 3 measured activation energies for an H atom to take hydrogen from silicon or diamond, with zero-point terms added and the lowest of our mechanisms for each, r²SCAN+rVV10 was off by 0.15 eV on average (131% of their mean size), and too low in each. Most of that error is diamond's, as silicon has almost no barrier. RPBE has no dispersion term, so can put a state that dispersion binds, as it does a large adsorbed molecule, far too high. The methods' agreement is therefore also counted without it. A value “on a cluster” is a hybrid's on the slab, corrected to the named method on a cluster that is cut from it, and so isn't independent of that hybrid's."], "members": [{"member": "H(g) + CH₃* → CH₂* + H₂(g)", "r²SCAN+rVV10": -0.09, "CCSD(T) on a cluster": 0.01, "HSE06-D3(BJ)": -0.04, "rev-vdW-DF2": -0.1, "RPBE": 0.08, "ωB97M-V": 0.04}, {"member": "H(g) + Cl* → HCl(g)", "r²SCAN+rVV10": -0.04, "CCSD(T) on a cluster": 0.0, "HSE06-D3(BJ)": 0.0, "rev-vdW-DF2": -0.05, "RPBE": 0.04, "ωB97M-V": 0.05}], "agreement": {"margin": 0.03, "all methods but CCSD(T) on a cluster and RPBE": {"on_each_member's_sign": {"agree": 0, "disagree": 2}, "on_each_pair's_order": {"agree": 0, "disagree": 0, "too_close_to_tell": 1}}, "all methods": {"on_each_member's_sign": {"agree": 0, "disagree": 2}, "on_each_pair's_order": {"agree": 0, "disagree": 1}}, "HSE06-D3(BJ) against r²SCAN+rVV10": {"on_each_member's_sign": {"agree": 1, "disagree": 0, "too_close_to_tell": 1}, "on_each_pair's_order": {"agree": 1, "disagree": 0}, "mean_difference": 0.045, "mean_absolute_difference_as_percent_of_the_mean_size": 69.2, "mean_absolute_difference_in_changes_between_members_as_percent_of_their_mean_size": 20.0}, "rev-vdW-DF2 against r²SCAN+rVV10": {"on_each_member's_sign": {"agree": 2, "disagree": 0}, "on_each_pair's_order": {"agree": 1, "disagree": 0}, "mean_difference": -0.01, "mean_absolute_difference_as_percent_of_the_mean_size": 15.4, "mean_absolute_difference_in_changes_between_members_as_percent_of_their_mean_size": 0.0}, "ωB97M-V against r²SCAN+rVV10": {"on_each_member's_sign": {"agree": 0, "disagree": 2}, "on_each_pair's_order": {"agree": 0, "disagree": 0, "too_close_to_tell": 1}, "mean_difference": 0.11, "mean_absolute_difference_as_percent_of_the_mean_size": 169.2, "mean_absolute_difference_in_changes_between_members_as_percent_of_their_mean_size": 80.0}, "CCSD(T) on a cluster against r²SCAN+rVV10": {"on_each_member's_sign": {"agree": 0, "disagree": 0, "too_close_to_tell": 2}, "on_each_pair's_order": {"agree": 0, "disagree": 0, "too_close_to_tell": 1}, "mean_difference": 0.07, "mean_absolute_difference_as_percent_of_the_mean_size": 107.7, "mean_absolute_difference_in_changes_between_members_as_percent_of_their_mean_size": 120.0}, "RPBE against r²SCAN+rVV10": {"on_each_member's_sign": {"agree": 0, "disagree": 2}, "on_each_pair's_order": {"agree": 0, "disagree": 1}, "mean_difference": 0.125, "mean_absolute_difference_as_percent_of_the_mean_size": 192.3, "mean_absolute_difference_in_changes_between_members_as_percent_of_their_mean_size": 180.0}}}, {"quantity": "the reaction energy, in eV", "methods_and_checks": ["Plane-wave PAW DFT on slabs in the DFT code, with no zero-point terms. A learned potential proposed the structures, r²SCAN+rVV10 converged them, and any other method is a single point on those. This sort of step missed our check against measurements. Against 3 measured activation energies for an H atom to take hydrogen from silicon or diamond, with zero-point terms added and the lowest of our mechanisms for each, r²SCAN+rVV10 was off by 0.15 eV on average (131% of their mean size), and too low in each. Most of that error is diamond's, as silicon has almost no barrier. RPBE has no dispersion term, so can put a state that dispersion binds, as it does a large adsorbed molecule, far too high. The methods' agreement is therefore also counted without it. A value “on a cluster” is a hybrid's on the slab, corrected to the named method on a cluster that is cut from it, and so isn't independent of that hybrid's."], "members": [{"member": "H(g) + CH₃* → CH₂* + H₂(g)", "r²SCAN+rVV10": -0.45, "CCSD(T) on a cluster": -0.28, "HSE06-D3(BJ)": -0.24, "rev-vdW-DF2": -0.48, "RPBE": -0.47, "ωB97M-V": -0.25}, {"member": "H(g) + Cl* → HCl(g)", "r²SCAN+rVV10": -0.94, "CCSD(T) on a cluster": -0.76, "HSE06-D3(BJ)": -0.77, "rev-vdW-DF2": -0.91, "RPBE": -1.27, "ωB97M-V": -0.74}], "agreement": {"margin": 0.03, "all methods but CCSD(T) on a cluster and RPBE": {"on_each_member's_sign": {"agree": 2, "disagree": 0}, "on_each_pair's_order": {"agree": 1, "disagree": 0}}, "all methods": {"on_each_member's_sign": {"agree": 2, "disagree": 0}, "on_each_pair's_order": {"agree": 1, "disagree": 0}}, "HSE06-D3(BJ) against r²SCAN+rVV10": {"on_each_member's_sign": {"agree": 2, "disagree": 0}, "on_each_pair's_order": {"agree": 1, "disagree": 0}, "mean_absolute_difference_as_percent_of_the_mean_size": 27.3, "mean_absolute_difference_in_changes_between_members_as_percent_of_their_mean_size": 8.2}, "rev-vdW-DF2 against r²SCAN+rVV10": {"on_each_member's_sign": {"agree": 2, "disagree": 0}, "on_each_pair's_order": {"agree": 1, "disagree": 0}, "mean_difference": 0.0, "mean_absolute_difference_as_percent_of_the_mean_size": 4.3, "mean_absolute_difference_in_changes_between_members_as_percent_of_their_mean_size": 12.2}, "ωB97M-V against r²SCAN+rVV10": {"on_each_member's_sign": {"agree": 2, "disagree": 0}, "on_each_pair's_order": {"agree": 1, "disagree": 0}, "mean_difference": 0.2, "mean_absolute_difference_as_percent_of_the_mean_size": 28.8, "mean_absolute_difference_in_changes_between_members_as_percent_of_their_mean_size": 0.0}, "CCSD(T) on a cluster against r²SCAN+rVV10": {"on_each_member's_sign": {"agree": 2, "disagree": 0}, "on_each_pair's_order": {"agree": 1, "disagree": 0}, "mean_difference": 0.175, "mean_absolute_difference_as_percent_of_the_mean_size": 25.2, "mean_absolute_difference_in_changes_between_members_as_percent_of_their_mean_size": 2.0}, "RPBE against r²SCAN+rVV10": {"on_each_member's_sign": {"agree": 2, "disagree": 0}, "on_each_pair's_order": {"agree": 1, "disagree": 0}, "mean_difference": -0.175, "mean_absolute_difference_as_percent_of_the_mean_size": 25.2, "mean_absolute_difference_in_changes_between_members_as_percent_of_their_mean_size": 63.3}}}]}